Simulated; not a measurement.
{"formula": "La6Rh2IrPt", "space_group": "R3", "property": "optical response and colour of a metal", "method": {"name": "r²SCAN", "program": "dft", "known_error": "In our tests on 21 metals, its reflectance near 633 nm missed the measured one by 4 percentage points in the median, but by 19 to 28 in copper, TiN and AuAl₂, and in an earlier test by 38 in VN."}, "notes": ["The spectrum is that of independent particles, without local fields or spin–orbit coupling. The free electrons' damping isn't calculated, but taken as 0.1 eV. The transitions between bands are smeared by 0.1 eV, and their lifetimes, which would smooth peaks and dips, are left out.", "A reflectance is a flat surface's at normal incidence, and the colour is that of its mirror reflection in daylight. They and ε are means over polarisations. The film is free-standing and has that mean ε, and the sunlight is AM1.5G. The sphere is far smaller than the wavelength, and a value for a range is a mean over photon energy. The dip is the lowest clear local minimum from 390 to 750 nm, and its place is only rough.", "r²SCAN misplaces the f levels of La, so the transitions from or to them are unreliable.", "The lowest plasmon is taken as the first energy at which ε₁ rises through zero with an ε₂ under 2, or under 5 if that zero is sharp. The strongest peak of energy loss can lie far higher. Over 8 eV ε₁ often grazes zero, so the plasmon can be many eV wide, and another zero could have counted. Its energy hasn't been tested against measurement."], "values": {"unscreened_plasma_energy_of_free_electrons_eV": 2.35, "polarisation_of_plasmon_and_onset": "none, as they are those of the mean ε", "lowest_plasmon_eV": 10.62, "interband_onset_eV": null, "reflectance_percent": {"450 nm": 46, "550 nm": 44, "633 nm": 46, "650 nm": 47}, "permittivity_at_633_nm": {"ε1": 1.2, "ε2": 14}, "dip_in_reflectance": {"wavelength_nm": 570, "reflectance_percent": 43}, "interband_ε2": {"0.5 eV": 49, "0.75 eV": 37, "1 eV": 33, "1.25 eV": 29, "1.5 eV": 22, "2 eV": 14, "3 eV": 14, "5 eV": 7.9}, "colour_CIELAB": {"L*": 72, "a*": 1, "b*": -1, "C*": 2}, "sunlight_absorbed_by_an_opaque_piece_percent": 47, "daylight_through_a_10_nm_film_percent": 31, "width_of_hyperbolic_range_eV": 0.0, "absorption_of_a_small_sphere_in_water_um2_per_um3": {"400 to 700 nm": 15, "700 to 1350 nm": 6.1}, "mean_interband_ε2_from_800_to_2500_nm": 33}, "structure": {"cell": {"a": 7.23, "c": 20.006}, "sites": [["La", "9b", -0.0003, 0.3382, 0], ["La", "9b", -0.0006, 0.6599, 0.8308], ["Rh", "3a", 0, 0, 0.0786], ["Rh", "3a", 0, 0, 0.5802], ["Ir", "3a", 0, 0, 0.4163], ["Pt", "3a", 0, 0, 0.9164]], "relaxed_in": "r²SCAN", "starting_structure": "a calculated one from the Alexandria database"}, "ground_state": {"method": "r²SCAN", "program": "dft", "energy_above_hull_meV_per_atom": 34, "magnetic_order": "none"}, "notes_on_the_results": {"notes": ["The free electrons' plasma energy is 2.35 eV (2.3 across c and 2.4 along c). The mean ε₁ first rises through zero at 0.58 eV, but with an ε₂ of 47 that is too damped to count as a plasmon. The lowest zero that is sharp, or has little loss, is the plasmon at 10.62 eV.", "The mean ε₂ of the transitions between bands is already over 1 at 0.3 eV, the lowest energy that is looked at, so no onset is given. A clear window, in which it stays under 1 just above the plasmon, is looked for only where the plasmon lies under 5 eV.", "At 633 nm, depending on the polarisation, it reflects 44% across c and 51% along c, a contrast of 7 points.", "The absorption of a small sphere of it in water has no strong, clear peak between 0.5 and 5 eV, but rises to 69 μm² per μm³ by 5 eV. The sphere's plasmon needs ε₁ near −3.5 and a small ε₂.", "From 2.45 eV to 3.39 eV, ε₁ is negative for one polarisation and positive for another, and that is the widest of several such stretches. But to count as hyperbolic it has to be larger in size than ε₂ in both, and no such range is 0.05 eV wide. Within that stretch it comes nearest at 3.01 eV, where ε is 4.1 + 14i across c and −4.2 + 14i along c."]}, "run_times": {"this_property": ["r²SCAN single point with independent-particle optics (10 atoms, 6×6×6 k-mesh, 243 bands, k·p interpolation between the k-points): 5.0 min on 4 vCPUs (AMD EPYC)."]}}